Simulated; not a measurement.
{"formula": "KNaPrNbO5", "space_group": "P4/nmm", "property": "band gap under pressure", "method": {"name": "r²SCAN, from cells of slightly less and more volume with the shape and atoms relaxed, at 0 K", "program": "our DFT code", "known_error": "In our tests of r²SCAN on nine mostly stiff crystals without moments, the gap's dE/d ln V was on average 1.0 eV from the measured one and its dE/dP 7 meV per GPa, though a soft crystal's error per GPa can be many times that; none of those tests used our PAW files with 4f in the core."}, "notes": ["With 4f held in the core, the band edges are those of the other electrons, and the real crystal may have a 4f level between them.", "The remaining notes are on the crystal's structure and ground state.", "Pr is calculated as trivalent, with its 4f electrons held in the core, so their moment and levels are left out. Its PAW file is pslibrary's, regenerated with an added f projector that was set by agreement with VASP.", "Pr's filled 4f level can really lie above the anions' bands, and narrow the gap greatly.", "The gap in r²SCAN is usually too narrow, unless a real 4f level lies inside it."], "caution": "Some of these results are doubtful; see the notes after them.", "structure": {"origin_choice": 2, "cell": {"a": 5.766, "c": 8.26}, "sites": [["K", "2a", 0.75, 0.25, 0], ["Na", "2c", 0.25, 0.25, 0.2411], ["Pr", "2b", 0.75, 0.25, 0.5], ["Nb", "2c", 0.25, 0.25, 0.7454], ["O", "2c", 0.25, 0.25, 0.9675], ["O", "8j", 0.0207, 0.0207, 0.6745]], "relaxed_in": "r²SCAN", "starting_structure": "a calculated one from the Materials Project"}, "values": {"gap_slope_with_pressure_meV_per_GPa": 8.7, "gap_slope_with_log_volume_eV": -0.69, "least_direct_gap_slope_with_log_volume_eV": -0.7, "hydrostatic_bulk_modulus_GPa": 79.9}, "ground_state": {"method": "r²SCAN", "program": "our DFT code", "energy_above_hull_meV_per_atom": 0, "band_gap_eV": 3.78, "magnetic_order_without_4f_moments": "none"}, "notes_on_the_results": {"notes": ["With 2% less and more volume (steps of 0.02 in ln V), and the shape and atoms relaxed, the pressure changes by +1.68 and −1.51 GPa, which is a bulk modulus of 79.9 GPa. Each 1% of volume changes a by 0.25% and c by 0.49%.", "The r²SCAN gap changes by +12 meV when squeezed and by −16 meV when stretched, so dE/d ln V is −0.69 eV and dE/dP is 8.7 meV per GPa.", "The gap stays direct, so the least direct gap has nearly the same slope.", "A slope of under 1 eV in the volume is within the method's error, so even its sign is unsure."]}, "run_times": {"this_property": ["Our DFT code, r²SCAN relaxation in a fixed cell, 5 runs (18 atoms, 150 k-points): from 9 s (1 step) to 18 s (5 steps) on 16 vCPUs (AMD EPYC), summing to 66 s.", "Our DFT code, r²SCAN single point with band energies, 3 runs (18 atoms, 36 k-points, bands at 16 k-points): 14 to 15 s each on 4 vCPUs (AMD EPYC), summing to 43 s.", "Together these used 20 vCPU-minutes."]}}